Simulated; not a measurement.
{"formula": "C2H7FeO8P", "space_group": "P2_1/c", "property": "surface energy and band edges", "of": {"face": "(0 1 0)", "termination": "H, with O at 0.73 Å beneath it as cut"}, "method": {"name": "r²SCAN+U+rVV10 (U = 2.5 eV on Fe) on a slab, with HSE06 for the band edges that are marked so", "program": "dft", "known_error": "Magnets with a gap are untested, and on ten faces of other crystals ionisation energies were on average 0.8 eV too low in r²SCAN and 0.4 eV off in HSE06, and up to 1.7 and 1.1 too low. No slab in those tests had a U."}, "notes": ["The slab was started in the crystal's magnetic order, and no other was tried at the face.", "The band edges are the crystal's own, and leave out the face's states in the gap.", "Layers, chains or molecules can stay where the learned potential left them, with forces under the limit, so the outer atoms' moves are unsure.", "The moments are sizes, for each element's outermost atoms, however deep those lie. Each is within a sphere whose radius is about 0.4 of its atom's shortest bond, so a change in that bond at the face changes the value by that alone.", "The cut isn't flat, but goes round some atoms.", "The cut breaks only hydrogen bonds, 14.4 H···O (1.54 to 1.78 Å) per nm², for the two new faces together.", "The slab is bare and stoichiometric. A learned potential (PET-OMat) chose its cut and starting positions, from which r²SCAN+U+rVV10 relaxed it, with its middle held. A reconstruction may have been missed.", "The remaining notes are on the crystal's structure and ground state.", "In our tests on oxides, the gap in r²SCAN with a U missed measured ones by 0.5 eV on average, and was about as often too wide as too narrow.", "r²SCAN+U+rVV10 can choose the wrong magnetic order, or give one to a crystal that really has none."], "caution": "Some of these results are doubtful; see the notes after them.", "structure": {"cell": {"a": 5.64, "b": 15.359, "c": 7.762, "beta": 108.23}, "sites": [["Fe", "4e", 0.2344, 0.1335, 0.4798], ["H", "4e", 0.0126, 0.7253, 0.7552], ["H", "4e", 0.0389, 0.5693, 0.8283], ["H", "4e", 0.2165, 0.6304, 0.9756], ["H", "4e", 0.2113, 0.6951, 0.497], ["H", "4e", 0.273, 0.072, 0.9967], ["H", "4e", 0.4605, 0.5191, 0.1496], ["H", "4e", 0.4458, 0.5569, 0.714], ["C", "4e", 0.1381, 0.5726, 0.3588], ["C", "4e", 0.2044, 0.6685, 0.3647], ["P", "4e", 0.4856, 0.1818, 0.1658], ["O", "4e", 0.0207, 0.0427, 0.2819], ["O", "4e", 0.028, 0.7138, 0.2195], ["O", "4e", 0.0482, 0.6271, 0.8865], ["O", "4e", 0.2577, 0.5284, 0.4934], ["O", "4e", 0.2837, 0.1383, 0.0027], ["O", "4e", 0.437, 0.2227, 0.6692], ["O", "4e", 0.4556, 0.0441, 0.6605], ["O", "4e", 0.4948, 0.6342, 0.1563]], "relaxed_in": "r²SCAN+U+rVV10 (U = 2.5 eV on Fe)", "starting_structure": "a measured one from the Crystallography Open Database", "slab": {"atoms": 152, "thickness_A": 30.7, "surface_cell": {"a": 5.64, "b": 8.04, "gamma": 66.5}}}, "values": {"surface_energy_J_per_m2": 0.47, "cleavage_energy_meV_per_A2": 58.7, "ionisation_energy_eV": 5.07, "electron_affinity_eV": 1.63, "ionisation_energy_hse06_eV": 5.31, "electron_affinity_hse06_eV": 1.22, "gap_at_face_eV": 3.34, "filled_surface_states_above_valence_top_eV": 0.11, "tensile_surface_stress_averaged_over_directions_N_per_m": 0.3, "outer_atoms_move_out_from_slab_middle_A": {"H": 0.13}, "moment_within_spheres_of_topmost_atoms_μB": {"Fe": 3.44}, "their_moment_within_spheres_in_the_crystal_μB": {"Fe": 3.48}}, "ground_state": {"method": "r²SCAN+U+rVV10", "program": "dft", "energy_above_hull_meV_per_atom": 92, "magnetic_order": "antiferromagnetic", "kind_of_order_is_decided_in_this_method": false}, "notes_on_the_results": {"notes": ["In HSE06 the crystal and the slab may have their open shells in different states, so its band edges are less sure.", "In the slab's middle, the orbitals that have a U started from the crystal's own filling. Near its faces they went on from a thinner slab's, which had started from that too. The free atoms were slightly shaken. Some or all of the outer Fe ions ended in another filling than the crystal's. The outer ions' other fillings weren't searched, and one may lie lower.", "The remaining notes are on the crystal's structure and ground state.", "The magnetic order is undecided, since the lowest states are too close to rank with confidence."]}, "run_times": {"this_property": ["The learned potential PET-OMat, first guess at the structure, which DFT may not use (76 atoms): 14 s on 4 vCPUs (Intel Xeon).", "The learned potential PET-OMat, screening and relaxations of candidate slabs, 6 runs: from 11 s (at most 96 atoms) to 15 min (at most 200 atoms, 4 faces) on 16 vCPUs (AMD EPYC), summing to 38 min.", "r²SCAN+U+rVV10 relaxation in a fixed cell, 8 runs (spin-polarised): from 1.8 min (76 atoms, 32 k-points, 7 steps) to 21 min (228 atoms, 6 k-points, cell with vacuum, 23 steps) on 16 vCPUs (AMD EPYC), summing to 42 min.", "r²SCAN+U+rVV10 single point, 9 runs (spin-polarised): from 19 s (76 atoms, 6 k-points, cell with vacuum) to 3.1 min (228 atoms, 8 k-points, cell with vacuum) on 16 vCPUs (AMD EPYC), summing to 11 min.", "r²SCAN+U+rVV10 single point with band energies, 4 runs (spin-polarised): from 14 s (76 atoms, 10 k-points, bands at 1 k-point) to 10 min (228 atoms, 8 k-points, bands at 22 k-points, cell with vacuum) on 16 vCPUs (AMD EPYC), summing to 15 min.", "HSE06 single point with band energies (76 atoms, 10 k-points, bands at 1 k-point, spin-polarised): 46 s on 32 vCPUs (AMD EPYC).", "HSE06 single point (76 atoms, 6 k-points, spin-polarised, cell with vacuum): 68 min on 16 vCPUs (AMD EPYC).", "Together these used 46 vCPU-hours.", "These runs were for 3 cuts of its faces together."]}}